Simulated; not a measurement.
{"formula": "Sr2RhTaO6", "space_group": "I4/m", "property": "point defect", "of": {"defect": "W on Ta's site"}, "method": {"name": "HSE06 supercell at one k-point, with the atoms held where r²SCAN left them after a search in PBEsol, and corrected for its size, with a higher spin's energy counted from its closed shell's by a second code", "program": "VASP 6.6.1, with our DFT code for the band gap and the permittivities, our DFT code for the energy of a higher spin against its closed shell, and pydefect 0.10.1 for the correction", "known_error": "Twenty donors' levels were 0.13 eV from measured ones on average, but the eight deeper than 0.1 eV were 0.3 off and the worst 1.2. None of those checks against measurement had a state whose energy was counted from its closed shell's by a second code, as one is here."}, "notes": ["Charges from +1 to −1 were calculated, in a supercell of 60 atoms whose images lie 9.7 Å apart. There, at one mean-value k-point, away from Γ, VASP relaxed ten defect structures with PBEsol, and then, with r²SCAN, the best at each charge that the defect held. A relaxation stops, often at its first step in the second functional, once it is predicted to gain under 4 meV more in the first or 8 meV in the second, and that gain is counted. One that runs out of steps may have up to 50 meV left. The size correction (after Kumagai and Oba) uses a static permittivity of 18 to 21 by axis.", "Where W has a partly filled d or f shell, its levels are less sure, since its structures and spins come from semilocal functionals, and a hybrid too can misplace such a shell.", "Spin–orbit coupling is left out, though it is strong in the 5d shell of W, so any level or spin that involves that shell is less sure.", "The remaining notes are on the crystal's structure and ground state.", "In our tests on compounds of Rh, Ir, Pd, Pt or Au with oxygen or a halogen, the gap in r²SCAN was typically 30 to 50% narrower than HSE06's, which may itself be too wide."], "caution": "Some of these results are doubtful; see the notes after them.", "values": {"host_band_gap_eV": 3.02, "stable_charges": [1, 0, -1], "transition_levels": [{"charges": "+1/0", "above_valence_band_eV": 2.32, "below_conduction_band_eV": 0.69}, {"charges": "0/-1", "above_valence_band_eV": 2.54, "below_conduction_band_eV": 0.48}]}, "structure": {"cell": {"a": 5.593, "c": 8.001}, "sites": [["Sr", "4d", 0, 0.5, 0.25], ["Rh", "2a", 0, 0, 0], ["Ta", "2b", 0, 0, 0.5], ["O", "4e", 0, 0, 0.2534], ["O", "8h", 0.2157, 0.2913, 0]], "relaxed_in": "r²SCAN", "starting_structure": "a calculated one, made by putting other elements into a structure from the Materials Project or the Crystallography Open Database and relaxing it with the learned potential PET-OMat"}, "ground_state": {"method": "r²SCAN", "program": "our DFT code", "energy_above_hull_meV_per_atom": 0, "magnetic_order": "none"}, "notes_on_the_results": {"notes": ["VASP then ran HSE06 on four of the defect's structures and on the perfect cell, with the atoms held. Those are the states that were stable in r²SCAN or might become so, with any other spin that lay lowest in PBEsol but that neither of the two could hold, and the hybrid hasn't tested any other charge. The valence-band top is the perfect cell's highest level, moved by r²SCAN's step from its k-point to the true top, and the gap of 3.0 eV is HSE06's by our DFT code. These values leave out spin–orbit coupling, which narrows the ground state's gap by 0.04 eV.", "As the Fermi level rises through the gap, the defect's charge goes from +1 to 0, then −1. (+1/0) lies 2.32 eV above the valence-band top and 0.69 eV below the conduction-band bottom. (0/−1) lies 2.54 eV above the valence-band top and 0.48 eV below the conduction-band bottom.", "At a charge of +1, it has 6 O at 1.93 Å, where Ta had 6 O at 1.97 Å. At a charge of 0, with one unpaired electron and 55% of the atoms' spin on one W, it has 6 O at 1.94 Å, where Ta had 6 O at 1.97 Å. At a charge of −1, with two unpaired electrons and 57% of the atoms' spin on two Rh, it has 6 O at 1.87 to 1.97 Å, where Ta had 6 O at 1.97 Å.", "Where a closed shell's last filled and first empty orbitals lay close in energy and were at least partly localised, our DFT code relaxed it in r²SCAN both without spin and as a triplet. For the charge of −1, where they lay 0.35 eV apart, the triplet lies 0.47 eV higher than the closed shell once the spread carriers have moved with the band edges (0.08 eV lower before). So the spin at −1 is unsure in r²SCAN. Our DFT code then ran HSE06 on both spins, each held at its own structure in r²SCAN. The higher spin's energy is VASP's for the closed shell plus our DFT code's difference, and its atoms' spins are our DFT code's, by Hirshfeld's partition. In HSE06 the triplet at −1 is 0.43 eV lower than the closed shell, and takes its place. At the closed shell's structure instead, the triplet lies 0.10 eV higher than the closed shell. No state with opposed spins and no net moment was sought.", "At a charge of 0, HSE06 leaves a force of 0.8 eV/Å, net of any in the perfect cell, on an atom, so that state might gain up to some tenths of an eV by relaxing.", "Each charge's spin was chosen at a k-point that splits degenerate levels, and in PBEsol unless another came close there or a triplet was run as above, so a higher one may be the true one. Only the nearest neighbours are listed, so longer bonds may be left out.", "The charge 0 is stable by only 0.11 eV, which is within this method's error, so it may not be stable at all. In such a compound of Rh and Ta, HSE06's gap may be too wide as well as too narrow, and the levels' depths err with it.", "Another form of this crystal is 1 meV per atom lower, so this one may be unstable to a distortion that this supercell can't hold."]}, "run_times": {"this_property": ["Our DFT code, HSE06 single point with band energies (10 atoms, 4×4×4 k-mesh, bands at 3 k-points): 24 s on 16 vCPUs (AMD EPYC).", "Our DFT code, r²SCAN single point with band energies (10 atoms, 6×6×6 k-mesh, bands at 4 k-points): 12 s on 4 vCPUs (AMD EPYC).", "Our DFT code, r²SCAN DFPT Γ-point phonons, permittivity and Born charges with their ground state (10 atoms, 5×5×5 k-mesh, further k-points of its own for the field's response): 26 s on 16 vCPUs (AMD EPYC).", "pydefect, finite-size charge corrections, 21 runs: 2 to 4 s each on 4 vCPUs, summing to 47 s.", "Our DFT code, r²SCAN relaxation of a supercell's atoms, to compare its spins, 2 runs (60 atoms, 1 k-point): 1.8 min (2 steps) and 18 min (spin-polarised, 12 steps) on 4 vCPUs (Intel Xeon).", "Our DFT code, HSE06 single point of a supercell, to compare its spins, 3 runs (60 atoms, 1 k-point): from 3.4 min to 14 min (spin-polarised) on 4 vCPUs (Intel Xeon), summing to 23 min.", "Its runs, timed or not, include those on the perfect crystal, and the semilocal search for the defect's structures."]}}